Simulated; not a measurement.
{"formula": "BaGeIrO6", "space_group": "P312", "property": "lattice thermal conductivity", "of": {"temperature_K": 600}, "method": {"name": "the phonons' Boltzmann equation with three-phonon, four-phonon and isotope scattering but none by spins, and wave-like tunnelling between branches, on forces from r²SCAN", "program": "The DFT code, phono3py 4.13 and FourPhonon 1.3, with our own scripts for the force constants", "known_error": "In our test of r²SCAN near 300 K on 44 crystals that are bonded in three dimensions, it lay typically 13% above single crystals' measured values and 50% above polycrystals', and one in ten was off by a factor of 2. None of those was a metal or a magnet, or held hydrogen."}, "notes": ["The crystal is taken as perfectly ordered, and any mixing of its elements on one kind of site, as in a solid solution, would usually lower the conductivity, and greatly if their masses differ widely.", "The conductivity is a mean over directions, for the perfect lattice as it is at 0 K, whether or not that survives to this temperature.", "The force constants were fitted to the forces in 78 randomly displaced supercells, with Born charges found by perturbation theory with PBEsol+U, on the crystal as relaxed in that, with a U of 2.5 eV on Ir.", "The strongest bonds set the cubic forces' share, which says little of a loosely held atom.", "The carriers' medians are weighted by the heat that each mode carries, and that of the free path needn't be the product of the other two. These medians follow whichever modes still carry the heat, so more scattering can raise them.", "Branches are counted from the lowest at each wavevector.", "The phonons' mesh has 1,089 wavevectors, and a listed mode's share of the heat is that of all its equivalent wavevectors together. The modes nearest Γ also stand for the longer waves that the mesh misses, so their shares, and those of the lowest frequencies, depend on the mesh.", "Tunnelling between branches is in the conductivity, and is left out of the shares of the heat and of the medians.", "The heat capacity and the diffusivity too are the vibrations' alone.", "Wavevectors q are in the reciprocal axes of the conventional cell.", "The values leave out spin–orbit coupling.", "The remaining notes are on the crystal's structure and ground state.", "The magnetic orders were compared without spin–orbit coupling, which is strong on Ir, and can change which is lowest.", "r²SCAN can choose the wrong magnetic order, or give one to a crystal that really has none."], "caution": "The crystal's structure or ground state is in some doubt; see the notes after the results.", "structure": {"cell": {"a": 5.109, "c": 5.809}, "sites": [["Ba", "1a", 0, 0, 0], ["Ge", "1d", "1/3", "2/3", 0.5], ["Ir", "1f", "2/3", "1/3", 0.5], ["O", "6l", 0.0039, 0.3833, 0.6831]], "relaxed_in": "r²SCAN", "starting_structure": "a calculated one from the Alexandria database"}, "values": {"conductivity_W_per_m_K": 2.8, "conductivity_by_axis_W_per_m_K": {"a": 3.3, "b": 3.3, "c": 1.7}, "isotopically_pure_conductivity_W_per_m_K": 2.8, "conductivity_in_100_nm_grains_W_per_m_K": 2.3, "conductivity_by_axis_within_one_100_nm_grain_W_per_m_K": {"a": 2.8, "b": 2.8, "c": 1.4}, "frequency_below_which_heat_is_carried_in_100_nm_grains_cm-1": {"50%": 64, "90%": 245}, "percent_of_heat_by_the_lowest_three_branches_in_100_nm_grains": 67, "lattice_thermal_diffusivity_mm2_per_s": 1.1, "isochoric_heat_capacity_MJ_per_m3_K": 2.62, "heat_carriers": {"median_free_path_nm": 11, "median_speed_km_per_s": 2.5, "median_lifetime_ps": 4.7, "percent_of_heat_capacity_that_carries_half_the_heat": 1.9}, "frequency_below_which_heat_is_carried_cm-1": {"50%": 60, "90%": 173}, "percent_of_heat_by_frequency_cm-1": {"0 to 50": 39, "50 to 100": 40, "100 to 150": 7, "150 to 200": 4, "200 to 250": 2, "250 to 300": 3, "over 300": 4}, "percent_of_heat_by_branch": {"1": 21, "2": 23, "3": 28, "4": 6, "5": 3, "6": 4, "7 to 27": 15}, "modes_that_carry_the_most_heat": [{"branch": 3, "at": "q = (1/11, 0, 0)", "equivalent_wavevectors": 6, "frequency_cm-1": 39, "speed_km_per_s": 5.5, "lifetime_ps": 21, "percent_of_heat": 8.1}, {"branch": 3, "at": "q = (1/11, 0, 1/9)", "equivalent_wavevectors": 12, "frequency_cm-1": 46, "speed_km_per_s": 5.0, "lifetime_ps": 7.0, "percent_of_heat": 3.7}, {"branch": 2, "at": "q = (1/11, 0, 1/9)", "equivalent_wavevectors": 12, "frequency_cm-1": 26, "speed_km_per_s": 2.7, "lifetime_ps": 23, "percent_of_heat": 3.6}, {"branch": 3, "at": "q = (0, 0, 1/9)", "equivalent_wavevectors": 2, "frequency_cm-1": 29, "speed_km_per_s": 4.3, "lifetime_ps": 32, "percent_of_heat": 2.6}, {"branch": 1, "at": "q = (1/11, 0, 1/9)", "equivalent_wavevectors": 12, "frequency_cm-1": 23, "speed_km_per_s": 3.1, "lifetime_ps": 12, "percent_of_heat": 2.3}, {"branch": 2, "at": "q = (1/11, 0, 0)", "equivalent_wavevectors": 6, "frequency_cm-1": 22, "speed_km_per_s": 3.2, "lifetime_ps": 12, "percent_of_heat": 1.6}, {"branch": 3, "at": "q = (1/11, 1/11, 0)", "equivalent_wavevectors": 6, "frequency_cm-1": 64, "speed_km_per_s": 4.5, "lifetime_ps": 7.9, "percent_of_heat": 1.5}, {"branch": 2, "at": "q = (1/11, 1/11, 0)", "equivalent_wavevectors": 6, "frequency_cm-1": 34, "speed_km_per_s": 2.9, "lifetime_ps": 15, "percent_of_heat": 1.2}], "heat_capacity_weighted_anharmonic_linewidth_percent_of_frequency": 3.4, "cubic_forces_at_classical_thermal_displacements_percent_of_harmonic": 20, "four_phonon_percent_of_heat_carrying_phonons_scattering": 11, "tunnelling_percent_of_conductivity": 10}, "ground_state": {"method": "r²SCAN", "program": "dft", "energy_above_hull_meV_per_atom": 22, "magnetic_order": "antiferromagnetic", "kind_of_order_is_decided_in_this_method": false}, "notes_on_the_results": {"notes": ["The forces are those of the antiferromagnetic state that was calculated, at 0 K. Its spins then have less symmetry than the crystal, so the fit averages the force constants over their domains, and misses the harmonic forces by 1.4%. Heat that the spins carry is left out, and so is their scattering of phonons. That scattering would lower the lattice's part, above all where the spins are disordered. In our test at 300 K, MnF₂, MnO and MnTe, and NiO and Fe₂O₃ with a U, came out at 0.7 to 1.4 times their measured conductivities, but Cr₂O₃ at 3.4 times.", "The conductivity would be 13% higher without four-phonon scattering, and 1% lower in the relaxation-time approximation.", "Our own correction for the longest sound waves, which phono3py's mesh samples poorly, gives 9% of the conductivity.", "The grains' walls are taken to scatter every phonon. The conductivity in grains includes 0.29 W/(m K) of tunnelling, which was calculated again with the walls' scattering added to the modes' widths. The values by axis within one grain include tunnelling.", "Tunnelling isn't calculated again for the mean values without four-phonon scattering and with one isotope of each element, but is held at 0.28 W/(m K).", "By the fitted force constants, the lowest optical mode at Γ is 87 cm⁻¹, moving the atoms mostly perpendicular to c, with 72% of its kinetic energy on Ba and 15% on Ir; and the lowest mode of the waves that double the cell, at L, is 42 cm⁻¹, moving the atoms mostly perpendicular to c, with 40% of its kinetic energy on Ba, 28% on Ir, 21% on O and 11% on Ge. A mode can be low because its atoms are heavy, so these shares needn't show which atom is held most loosely.", "A separate calculation of its harmonic spectrum, by frozen waves, found no imaginary mode at its own wavevectors.", "The remaining notes are on the crystal's structure and ground state.", "The magnetic order is undecided, since the states that were compared may fill their orbitals differently.", "Without a U, the gap in r²SCAN of a compound with moments on an open d shell can be several times too narrow."]}, "run_times": {"this_property": ["Drawing of randomly displaced supercells: 2 s on 4 vCPUs (AMD EPYC).", "r²SCAN single point, 82 runs (spin-polarised): from 40 s (72 atoms, 18 k-points) to 3.2 min (90 atoms, 48 k-points) on 16 vCPUs, summing to 1.9 h.", "PBEsol+U single point, 12 runs (18 atoms, spin-polarised): from 10 s (24 k-points, light settings) to 31 s (36 k-points) on 4 vCPUs (AMD EPYC), summing to 4.0 min.", "PBEsol+U single point, 2 runs (18 atoms, spin-polarised): 17 s (150 k-points) and 21 s (192 k-points) on 16 vCPUs (AMD EPYC).", "PBEsol+U search for the lowest filling of the orbitals, 2 runs (18 atoms, 12 k-points, spin-polarised, light settings): 7 to 13 s each on 4 vCPUs (AMD EPYC).", "PBEsol+U relaxation (18 atoms, 72 k-points, spin-polarised, 6 steps): 32 s on 16 vCPUs (AMD EPYC).", "PBEsol+U single point with band energies, 3 runs (18 atoms, 150 k-points, spin-polarised): from 22 s (bands at 19 k-points) to 58 s (bands at 176 k-points) on 16 vCPUs (AMD EPYC), summing to 1.8 min.", "PBEsol+U DFPT permittivity and Born charges with their ground state (18 atoms, 150 k-points, further k-points of its own for the field's response, spin-polarised): 2.6 min on 16 vCPUs (AMD EPYC).", "phono3py and FourPhonon, phonon Boltzmann transport with three-phonon scattering and randomly sampled four-phonon processes, after a fit of force constants to given forces (9 atoms, 1,089 three-phonon q-points): 4.9 min on 16 vCPUs (Intel Xeon).", "Together these used 33 vCPU-hours."]}}